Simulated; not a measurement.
{"formula": "Rb6(AsF6)F6", "space_group": "R-3", "property": "relaxed structure and formation energy", "method": {"name": "r²SCAN", "program": "dft", "known_error": "On oxides and halides in our tests, it missed measured formation enthalpies by 0.07 eV per atom and volumes by 1% on average. Its competing phases and elements may have used any of our builds. Put on one zero, their energies agreed within 0.13 meV per atom in nine of ten, but about one magnetic run in fifty ended in another state."}, "notes": ["The hull is built from a list of measured and predicted phases of these elements, in the same method. Most of those were relaxed by a learned potential and then loosely by DFT, which in a few left the potential's cell as it was.", "The states at the Fermi level are averaged over about 0.1 eV.", "A label such as F1 counts that element's sites, in the structure's order.", "The formation energy is relative to bcc Rb, black As (not its usual form) and F₂ molecules.", "Our list of phases has no other structure of this formula, so none was compared.", "r²SCAN can give a metal moments that are too large, or that the real one lacks, and can choose the wrong order."], "caution": "Some of these results are doubtful; see the notes after them.", "values": {"formation_energy_eV_per_atom": -2.575, "energy_above_hull_meV_per_atom": 73, "cohesive_energy_eV_per_atom": 3.52, "band_gap_eV": 0.0, "states_at_fermi_level_per_eV_per_atom": 0.61, "unenhanced_sommerfeld_coefficient_mJ_per_K2_per_mol_of_atoms": 1.44, "density_g_per_cm3": 2.96, "volume_Å3_per_atom": 24.11, "magnetic_order": "ferromagnetic", "kind_of_order_is_decided_in_this_method": false, "net_moment_μB_per_formula_unit": 1.0, "dimensions_of_bonding": 3, "is_polar": false, "nearest_neighbours_Å": {"As–F": 1.74, "Rb–F": 2.69}, "neighbours": {"Rb": "6 F at 2.69 to 3.00 Å [1 more F at 3.48 Å]", "As": "6 F at 1.74 Å [AsF₆ octahedron]", "F1": "4 Rb at 2.69 to 2.77 Å", "F2": "1 As at 1.74 Å and 2 Rb at 2.99 and 3.00 Å"}, "shortest_distances_of_other_pairs_Å": {"Rb–Rb": 3.68}, "lowest_mixture_of_other_formulas": [{"formula": "RbF", "space_group": "Fm-3m", "share_of_atoms": 0.421, "formation_energy_eV_per_atom": -2.87, "structure_is_from": "the Materials Project"}, {"formula": "RbAsF6", "space_group": "R-3", "share_of_atoms": 0.421, "formation_energy_eV_per_atom": -2.654, "structure_is_from": "the Materials Project"}, {"formula": "RbF2", "space_group": "I4/mmm", "share_of_atoms": 0.158, "formation_energy_eV_per_atom": -2.038, "structure_is_from": "Alexandria"}], "energy_above_that_mixture_meV_per_atom": 73}, "structure": {"cell": {"a": 10.688, "c": 13.892}, "sites": [["Rb", "18f", 0.0081, 0.2636, 0.7536], ["As", "3a", 0, 0, 0], ["F", "18f", 0.0071, 0.2547, 0.2572], ["F", "18f", 0.0728, 0.1536, 0.0721]], "relaxed_in": "r²SCAN", "before_relaxation": {"source": "a calculated one from the Alexandria database", "space_group": "R-3", "cell": {"a": 10.906, "c": 14.118}, "sites": [["Rb", "18f", 0.0049, 0.2585, 0.7545], ["As", "3a", 0, 0, 0], ["F", "18f", 0.0058, 0.2537, 0.2589], ["F", "18f", 0.0641, 0.1528, 0.0725]]}}, "notes_on_the_results": {"notes": ["DFT reaches this structure both by itself and after a learned potential has taken the relaxation's first steps. No distortion of lower symmetry was looked for, except any that an order of spins or orbitals brings, so the crystal may be unstable against one.", "The relaxed crystal is itself among the listed phases, one from Alexandria.", "The magnetic order is undecided, since the lowest states are too close to rank with confidence.", "Any gap is under 0.05 eV. Its Fermi level lies about 0.1 eV below a gap of about 4.8 eV, with 1 hole between them for every 19 atoms. The crystal's carriers and moments are those of holes in its anions' p bands. A functional without exact exchange spreads such holes too far, and so can a hybrid on the same symmetric structure. A real crystal would probably trap them, on single anions or in bonds between two, and not be a magnetic metal."]}, "run_times": {"relaxation_and_ground_state": ["The learned potential PET-MAD, first guess at the structure, which DFT may not use (19 atoms): 18 s on 4 vCPUs (AMD EPYC).", "r²SCAN single point, 3 runs (19 atoms): from 20 s (54 k-points, light settings) to 42 s (3×3×3 k-mesh, spin-polarised) on 4 vCPUs (Intel Xeon), summing to 85 s.", "r²SCAN single point, 8 runs (spin-polarised): from 6 s (19 atoms, 54 k-points, light settings) to 2.3 min (19 atoms, 200 k-points) on 16 vCPUs (Intel Xeon), summing to 4.9 min.", "r²SCAN relaxation, 3 runs (19 atoms, spin-polarised): from 13 s (32 k-points, 4 steps) to 4.7 min (200 k-points, 8 steps) on 16 vCPUs (Intel Xeon), summing to 5.3 min.", "r²SCAN single point with band energies, 2 runs (19 atoms, 200 k-points, spin-polarised): 40 s (bands at 6 k-points) and 45 s (bands at 78 k-points) on 16 vCPUs (Intel Xeon).", "Together these used 3.2 vCPU-hours."]}}